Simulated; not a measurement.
{"formula": "Na2CdSnS4", "space_group": "I-4", "property": "spontaneous polarisation and its reversal", "method": {"name": "the symmetry of the structure as r²SCAN+rVV10 relaxed it, within 0.03 Å", "program": "dft", "known_error": "A shallow polar well can be lost in this method, as that of SbSI, a real ferroelectric, was in our tests."}, "notes": ["The values leave out spin–orbit coupling.", "The remaining notes are on the crystal's structure and ground state.", "The gap in r²SCAN+rVV10 is typically 20 to 30% too narrow, by our tests."], "structure": {"cell": {"a": 6.538, "c": 9.685}, "sites": [["Na", "2a", 0, 0, 0], ["Na", "2c", 0, 0.5, 0.25], ["Cd", "2b", 0, 0, 0.5], ["Sn", "2d", 0, 0.5, 0.75], ["S", "8g", 0.2122, 0.2657, 0.6243]], "relaxed_in": "r²SCAN+rVV10", "starting_structure": "a calculated one from the Materials Project"}, "values": {"spontaneous_polarisation_μC_per_cm2": 0}, "ground_state": {"method": "r²SCAN+rVV10", "program": "dft", "energy_above_hull_meV_per_atom": 49, "magnetic_order": "none"}, "notes_on_the_results": {"notes": ["The polar starting structure relaxes into one that isn't polar, and so has nothing to reverse.", "The remaining notes are on the crystal's structure and ground state.", "The crystal's relaxation began in space group C2 with 8 atoms in the primitive cell, and ended within 0.03 Å of the higher symmetry of space group I-4."]}}